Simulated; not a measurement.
{"material": "amorphous Nb₁₁Te₈₉ oxide", "family": "optical oxide films and glasses", "design": {"base": "Te", "second": "Nb", "second_percent": 11, "third": null, "third_percent": 0, "fourth": null, "fourth_percent": 0}, "nominal_atomic_percent": {"Nb": 3.6, "O": 67.27, "Te": 29.13}, "method": "One cell of this glass, which learned potentials quenched from the melt and DFT then relaxed. One cell's values scatter about the glass's. Springs kept the hot anions from pairing. So fast a quench leaves more disorder than a real glass has, and the composition may really crystallise or unmix. VASP then calculated the cells in r²SCAN+rVV10 at one k-point, without spin. A cell counts as relaxed if no force is over 0.15 eV/Å. A learned potential proposes how the ions follow a strain or a field, and directions in which it slides are pinned. That can leave one cell's modulus a fifth too high. The moduli are Voigt's averages, an upper bound. Neighbours are counted within 1.32 times the cation's usual distance to its three nearest anions, and their means are over the cations. The mean bond length averages each kind of bond's median. The formation energy is from the elements' crystals and molecules, whose runs had their own cutoff and k-meshes, with no correction. The electrons' responses are plain r²SCAN's. The spectrum is of independent electrons on a finer mesh, with the empty bands raised by HSE06's shift. Tauc's line is fitted where α is 30,000 to 200,000 per cm, and no gap is given where it ends well below the cells' lowest transitions. The index is at 633 nm, from ε∞ in a finite field, with that spectrum's dispersion.", "check_against_measurements": {"summary": "Against measurements on dense films and bulk glasses of oxides and oxynitrides, this method's mean error, and its root-mean-square error in a change, were: density 1% low and 5% (45 cases); Young's modulus 18% low and 21% (29 cases); index 1% high and 3% (34 cases); dielectric constant κ 3% low and 37% (76 cases); Tauc gap 13% low and 23% (31 cases, and 1 with no value). Over amorphous materials of all sorts, they were 1% high and 2% for 50 bond lengths, and 1% high and 13% for 53 coordination numbers. No formation energy or thermal conductivity was compared.", "properties": {"density": {"bar": "met", "least_change_taken_as_resolved": "12%"}, "Young's modulus": {"bar": "missed, with an error in a change of 21% (23% among films), against a bar of 11% and 64% for predicting no change", "least_change_taken_as_resolved": "26%"}, "refractive index": {"bar": "missed, with an error in a change of 4.1% among films, against a bar of 3.5% and 19% for predicting no change", "least_change_taken_as_resolved": "7%"}, "dielectric constant κ": {"bar": "missed, with an error in a change of 37% (45% among films), against a bar of 15% and 90% for predicting no change", "least_change_taken_as_resolved": "57%"}, "Tauc gap": {"bar": "missed, with an error in a change of 23%, against a bar of 9% and 39% for predicting no change", "least_change_taken_as_resolved": "26%"}, "mean bond length": {"bar": "missed, with an error in a change of 2.7% among films, against a bar of 2% and 22% for predicting no change", "least_change_taken_as_resolved": "4%"}, "mean coordination number": {"bar": "missed, with an error in a change of 13% (15% among films), against a bar of 10% and 69% for predicting no change", "least_change_taken_as_resolved": "17%"}}}, "atoms_in_the_cell": {"Nb": 4, "O": 68, "Te": 29}, "density_g_per_cm3": 5.422, "youngs_modulus_gpa": 49.082, "mean_coordination": 4.242, "mean_bond_length_angstrom": 1.959, "formation_energy_ev_per_atom": -1.342, "static_dielectric_constant": 26.977, "refractive_index": 2.216, "tauc_gap_ev": 3.569, "bulk_modulus_gpa": 37.993, "shear_modulus_gpa": 19.103, "electronic_dielectric_constant": 4.613, "hse06_gap_between_levels_at_gamma_ev": 3.656, "failures": [], "structure_from_the_learned_potential": {"cubic_cell_side_angstrom": 11.47, "positions_angstrom": {"Nb": [[9.962, 1.463, 6.632], [6.673, 10.776, 10.559], [10.717, 1.021, 1.355], [8.818, 9.258, 1.713]], "O": [[2.47, 2.922, 6.762], [3.749, 7.391, 10.617], [5.857, 3.451, 6.242], [0.407, 11.466, 9.163], [10.096, 8.776, 5.565], [8.266, 10.556, 3.17], [9.741, 5.888, 0.546], [0.93, 1.14, 0.201], [7.202, 9.95, 0.693], [11.178, 0.115, 5.975], [11.167, 4.336, 2.359], [8.401, 2.651, 7.007], [10.488, 9.305, 8.539], [7.245, 9.178, 5.277], [5.134, 2.795, 10.948], [2.812, 8.265, 5.783], [10.32, 6.754, 7.802], [9.187, 4.989, 9.524], [10.332, 8.54, 2.845], [2.613, 5.229, 7.888], [7.818, 7.725, 2.305], [5.748, 0.309, 8.95], [7.599, 0.942, 10.977], [1.568, 3.323, 4.447], [1.885, 5.52, 2.52], [0.939, 4.969, 0.093], [10.012, 2.072, 11.281], [8.066, 10.029, 9.533], [11.174, 7.138, 10.266], [7.763, 3.519, 1.05], [10.281, 10.736, 1.292], [11.068, 2.527, 7.527], [4.128, 7.658, 7.987], [0.291, 5.006, 6.301], [2.978, 1.055, 9.898], [6.515, 2.938, 8.76], [4.391, 1.914, 4.484], [0.367, 1.639, 2.754], [0.748, 7.303, 4.569], [5.405, 1.91, 1.989], [1.353, 10.154, 4.458], [4.206, 1.085, 7.023], [1.789, 7.748, 0.894], [7.321, 6.287, 11.466], [5.31, 9.412, 9.868], [9.998, 2.37, 4.895], [2.774, 3.873, 10.311], [9.364, 0.467, 8.312], [9.413, 8.535, 0.14], [7.798, 4.632, 4.735], [3.859, 4.09, 2.784], [4.291, 8.807, 1.399], [8.464, 0.024, 5.913], [5.446, 5.991, 5.873], [1.591, 9.009, 9.739], [5.122, 5.253, 9.482], [0.287, 4.495, 9.084], [3.298, 0.02, 2.02], [5.906, 5.586, 2.304], [5.052, 10.053, 6.845], [7.31, 1.873, 4.11], [8.316, 6.864, 5.881], [3.881, 6.866, 3.7], [4.098, 9.731, 3.987], [2.166, 11.249, 6.913], [6.574, 7.903, 7.561], [9.218, 1.546, 2.344], [5.0, 0.03, 0.148]], "Te": [[4.166, 10.96, 8.268], [7.743, 5.819, 1.795], [6.64, 1.949, 7.141], [2.126, 4.754, 6.071], [2.459, 8.492, 3.907], [7.058, 5.175, 6.375], [8.332, 8.548, 6.751], [1.836, 5.407, 9.765], [0.382, 7.918, 8.673], [3.983, 1.564, 0.603], [8.808, 2.987, 3.58], [5.471, 3.117, 3.477], [7.221, 11.071, 4.614], [0.26, 6.096, 1.431], [2.834, 1.383, 5.651], [8.23, 2.776, 10.88], [1.16, 1.604, 9.842], [0.788, 10.093, 6.241], [2.785, 8.941, 11.339], [9.083, 6.782, 10.426], [4.808, 10.388, 2.31], [9.964, 10.823, 9.67], [1.383, 3.343, 2.586], [4.572, 3.483, 9.228], [10.362, 7.355, 4.32], [5.369, 7.441, 9.486], [4.968, 8.096, 6.251], [3.914, 5.93, 2.08], [10.322, 4.81, 7.835]]}}, "structure_relaxed_by_dft": {"cubic_cell_side_angstrom": 11.648, "positions_angstrom": {"Nb": [[10.182, 1.525, 6.494], [6.794, 10.988, 10.667], [10.913, 1.034, 1.407], [9.054, 9.461, 1.787]], "O": [[2.578, 3.023, 6.776], [3.915, 7.49, 10.784], [6.74, 3.436, 6.369], [0.486, 11.391, 9.452], [10.478, 9.074, 5.772], [8.38, 10.784, 3.226], [9.977, 5.578, 0.358], [0.827, 1.162, 0.114], [7.69, 10.212, 0.457], [11.281, 0.282, 5.413], [11.353, 4.193, 2.267], [8.84, 2.183, 7.928], [10.41, 9.359, 9.543], [7.344, 9.735, 5.515], [5.043, 2.743, 11.272], [3.014, 8.271, 5.905], [10.629, 6.808, 7.758], [9.26, 5.158, 9.485], [10.185, 8.529, 3.138], [2.497, 5.392, 7.917], [7.491, 8.241, 2.309], [5.626, 0.238, 9.1], [7.595, 1.108, 11.034], [1.61, 3.309, 4.421], [1.792, 5.478, 2.54], [1.04, 4.94, 0.076], [10.016, 2.126, 0.046], [8.121, 10.661, 9.332], [11.396, 7.074, 10.303], [7.724, 3.304, 1.387], [10.406, 10.894, 1.308], [11.42, 2.28, 7.478], [4.288, 7.83, 8.144], [0.288, 4.928, 6.324], [2.974, 0.897, 10.016], [6.632, 3.146, 9.081], [4.596, 2.494, 4.788], [0.54, 1.572, 2.685], [0.841, 7.524, 4.645], [5.219, 1.766, 2.19], [1.588, 10.299, 4.713], [4.302, 1.07, 7.011], [1.871, 7.762, 0.93], [7.483, 6.452, 0.047], [5.666, 9.398, 10.145], [9.792, 2.833, 5.142], [2.601, 3.662, 10.222], [10.163, 11.366, 7.651], [9.639, 8.254, 0.557], [7.761, 5.032, 4.52], [3.909, 4.177, 2.664], [4.371, 8.739, 1.43], [8.389, 0.511, 5.854], [5.601, 5.989, 6.223], [1.765, 8.794, 9.884], [4.867, 5.2, 9.869], [0.233, 4.49, 9.194], [3.477, 11.362, 2.022], [5.832, 5.934, 2.264], [4.962, 10.179, 6.883], [7.355, 2.061, 3.878], [8.432, 7.37, 5.788], [3.728, 6.843, 3.758], [4.341, 9.703, 4.065], [1.921, 0.282, 6.94], [6.771, 8.211, 7.707], [9.587, 1.564, 2.656], [5.192, 11.612, 0.147]], "Te": [[4.095, 11.216, 8.253], [7.599, 6.382, 1.958], [6.992, 2.013, 7.588], [2.126, 4.842, 6.125], [2.487, 8.595, 4.085], [7.344, 5.357, 6.309], [8.386, 8.905, 6.885], [1.835, 5.34, 9.855], [0.233, 8.249, 8.9], [4.022, 1.332, 0.689], [8.893, 3.151, 3.462], [5.554, 3.248, 3.37], [7.283, 11.467, 4.558], [0.114, 5.932, 1.358], [2.96, 1.534, 5.652], [8.272, 2.868, 11.314], [1.186, 1.466, 9.918], [0.621, 10.612, 6.301], [2.861, 8.933, 11.563], [9.289, 6.764, 10.668], [4.976, 10.252, 2.37], [10.056, 11.244, 9.502], [1.486, 3.332, 2.564], [4.616, 3.415, 9.518], [10.583, 7.528, 4.702], [5.477, 7.54, 9.649], [5.026, 8.258, 6.379], [3.744, 6.033, 2.08], [10.495, 4.922, 7.934]]}}, "run_times": ["melt and quench on the learned potential PET-MAD-S 1.6 (with VASP's single points, to correct its pressure), 6 runs (97 to 101 atoms): 5,233 to 8,472 s each on 4 vCPUs (AMD EPYC).", "r²SCAN+rVV10 relaxation in VASP, 6 runs (97 to 101 atoms): 429 to 2,469 s each on 16 vCPUs (AMD EPYC, Intel Xeon).", "r²SCAN response to a field in VASP, 4 runs (97 to 101 atoms): 1,454 to 2,939 s each on 16 vCPUs (AMD EPYC, Intel Xeon).", "r²SCAN+rVV10 force constants in VASP, 4 runs (97 to 101 atoms): 435 to 937 s each on 16 vCPUs (AMD EPYC, Intel Xeon).", "r²SCAN+rVV10 elastic constants in VASP, 6 runs (97 to 101 atoms): 847 to 1,670 s each on 16 vCPUs (AMD EPYC, Intel Xeon).", "HSE06 levels in VASP, 4 runs (97 to 101 atoms): 206 to 211 s each on 16 vCPUs (AMD EPYC, Intel Xeon).", "r²SCAN optical spectrum in VASP, 4 runs (97 to 101 atoms): 870 to 1,493 s each on 16 vCPUs (AMD EPYC, Intel Xeon)."]}